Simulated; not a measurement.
{"material": "amorphous SiO₂/largely crystalline HfO₂ with an oxide layer of 50% Hg and 50% Zr", "family": "dipole layers between amorphous silica and largely crystalline hafnia", "design": {"dopant": "Zr", "codopant": "Hg", "share": 50}, "added_cations_1e14_per_cm2": {"Hg": 3.63, "Zr": 3.63}, "method": "Learned potentials made this structure. NEP89 quenched the two films, and PET-MAD relaxed them, and then, with every mass set to 25 u, melted the middle of the stack at 5000 K, held it at 3200 K for 4.5 ps, cooled it to 1400 K in 9 ps and then to 100 K, and relaxed it. r²SCAN at 500 eV (PAW, Γ point, dipole correction) then relaxed it for up to 12 steps, towards 0.12 eV/Å. Atoms tagged 0 stayed where the potentials put them, and those tagged 2 moved as one body. The undoped stacks' and crystalline oxides' values were calculated beforehand in the DFT code, with the same PAW files. A threshold shift is the vacuum step of a blank, which is the same stack with a layer of HfO₂, less this stack's.", "check_against_measurements": "This method missed its check: for six elements, differences between mean shifts were 0.32 V off, where 0.25 was allowed and predicting no change gives 0.44. That supports a large change's direction, and not its size. The other quantities are unchecked. No measured shift was compared for Hg. No measured shift was compared for Zr.", "limits": "There is no silicon channel, gate metal or fixed charge, and the layer was put at the interface by hand. The potentials have no explicit long-range electrostatics. PET-MAD's energies favour large dipoles more than r²SCAN's do, so it probably exaggerates differences between layers. The slab's free faces can set its gap. The melt's height is fixed by an assumed volume for each oxide, which the added thickness mostly repeats.", "note": "This is one small glass. Its step scatters from glass to glass by 0.6 to 1.2 V, depending on the layer, so only the mean of many is a prediction. A state's shares are as the DFT code divides it among the atoms, and another division would give other shares.", "zero_of_the_shifts": "The blank only adds HfO₂ to HfO₂, which should shift nothing, yet its vacuum step lies 0.26 ± 0.05 V from that of the stack with no layer, for an unknown cause. So the zero of these shifts is unsure by about that much, and those from the blank were mostly more negative than the measured ones.", "r2SCAN": {"vacuum_step_hafnia_less_silica_eV": -1.352, "slab_gap_eV": 2.865, "highest_filled_state_shares": {"O": 0.84, "Si": 0.0, "Hf": 0.02, "Zr": 0.02, "Hg": 0.12}, "lowest_empty_state_shares": {"O": 0.49, "Si": 0.02, "Hf": 0.02, "Zr": 0.05, "Hg": 0.43}, "threshold_shift_V": -0.076, "largest_force_left_eV_per_angstrom": 0.113, "dopants": {"Hg": {"effective_coordination_number": 2.68, "oxygen_bond_angstrom": 2.123, "share_of_its_oxygens_on_Si": 0.44, "share_of_its_oxygens_on_Hf": 0.33}, "Zr": {"effective_coordination_number": 5.18, "oxygen_bond_angstrom": 2.077, "share_of_its_oxygens_on_Si": 0.29, "share_of_its_oxygens_on_Hf": 0.47}}, "Si_O_Si_bridges": 43, "oxygens_on_one_Si": 10, "O_O_bonds": 0}, "structure_from_the_learned_potentials": {"cell_angstrom": [10.5, 10.5, 29.0], "elements": "O Si Si Si O O O Si O O O Si Si O Si O Si Si Si O Si O O Si O O O Si Si O O O O O Si O O Si O O Si O O O O Si O O Si O O O O Si O Si O O O Si Si O O Si O O O O O O O O O O O O O O O Hf O O O Hf O O O Hf O O Hf O Hf O O O O Hf O O O Hf O O Hf O O Hf Hf Hf O O O Hf O Hf O O O O O Hf Hf Hf Hf O O O Hf Hf O O Hf O O O Hf Hf Hf O Hf O O O O O Zr O Hg O O Zr Hg Hg O Zr Zr O O O O Hg O O", "tags": "00111100000110111001000110100110001110100111110011010100111110001101111012212111111212121221211121122221122121122121221212122111122212221121222111111111111111111111", "positions_angstrom": [[3.377, 3.662, 5.815], [4.443, 4.417, 6.798], [7.282, 6.792, 8.868], [6.559, 3.217, 11.684], [7.541, 7.185, 12.578], [1.404, 6.343, 11.592], [4.053, 10.207, 8.263], [3.452, 9.07, 7.26], [10.32, 10.194, 5.628], [0.429, 7.787, 6.911], [9.6, 4.135, 7.126], [3.486, 8.727, 12.17], [4.665, 10.178, 9.793], [0.727, 4.237, 5.171], [6.541, 4.292, 16.407], [4.475, 8.961, 10.876], [0.826, 7.814, 11.234], [1.226, 7.245, 8.26], [0.24, 4.218, 8.245], [5.319, 3.242, 10.636], [5.361, 7.169, 6.743], [0.87, 9.965, 8.083], [9.397, 2.346, 5.137], [8.497, 8.51, 12.564], [0.938, 1.146, 9.908], [4.699, 8.564, 6.356], [10.38, 3.373, 12.192], [9.644, 3.925, 5.539], [10.428, 0.563, 8.758], [1.955, 8.91, 11.628], [9.02, 0.08, 9.4], [4.219, 6.012, 6.676], [7.773, 5.666, 7.77], [6.551, 6.678, 5.751], [2.306, 1.587, 10.693], [8.001, 3.072, 10.894], [10.167, 3.731, 9.628], [0.819, 9.331, 6.583], [3.72, 9.651, 13.47], [2.749, 7.837, 8.098], [1.814, 3.294, 6.017], [8.088, 8.168, 9.24], [6.531, 2.082, 12.842], [5.748, 3.058, 15.721], [8.094, 4.735, 16.264], [2.905, 5.83, 11.968], [6.019, 4.172, 6.406], [0.948, 5.666, 8.356], [7.784, 9.658, 9.892], [6.301, 10.296, 9.594], [9.992, 1.498, 7.505], [10.011, 8.17, 12.125], [1.41, 1.772, 5.607], [4.001, 3.932, 9.942], [2.364, 9.515, 6.132], [7.235, 5.285, 6.261], [3.673, 7.136, 12.61], [2.642, 3.116, 10.268], [0.567, 7.835, 9.641], [9.42, 3.874, 11.032], [7.515, 5.854, 11.684], [4.112, 3.984, 8.323], [5.928, 7.349, 8.271], [10.37, 1.303, 5.923], [6.867, 6.051, 10.228], [2.046, 1.595, 12.298], [1.483, 3.366, 7.615], [7.88, 9.564, 11.514], [3.722, 0.825, 10.448], [9.05, 5.418, 11.398], [3.743, 5.382, 10.641], [8.346, 4.826, 5.144], [1.728, 0.51, 16.532], [3.424, 5.242, 22.045], [10.423, 10.491, 22.042], [8.641, 1.372, 20.157], [6.923, 7.77, 21.855], [5.199, 1.331, 20.146], [4.641, 0.516, 16.272], [3.388, 7.955, 19.728], [5.156, 6.647, 20.209], [1.724, 1.368, 20.2], [1.703, 3.901, 19.762], [10.424, 3.768, 23.431], [9.196, 0.557, 16.392], [8.672, 2.474, 23.802], [3.63, 3.901, 17.922], [1.674, 1.105, 22.325], [3.363, 9.328, 18.051], [5.173, 7.727, 23.81], [3.424, 3.767, 23.428], [6.943, 9.325, 18.037], [5.175, 1.104, 22.325], [10.476, 1.291, 18.401], [1.619, 6.597, 20.119], [6.909, 1.303, 18.237], [3.422, 2.516, 21.841], [8.635, 0.054, 18.435], [4.696, 8.164, 15.653], [1.678, 4.915, 23.862], [3.424, 10.489, 22.039], [8.674, 6.36, 22.342], [1.673, 2.474, 23.796], [8.716, 6.596, 20.17], [1.634, 5.305, 18.16], [8.674, 10.171, 23.859], [10.424, 5.244, 22.049], [6.964, 7.995, 19.722], [10.423, 9.024, 23.437], [1.691, 10.481, 18.606], [3.397, 6.498, 18.292], [5.174, 2.473, 23.797], [10.416, 2.52, 21.844], [8.629, 5.322, 18.24], [5.174, 4.914, 23.86], [10.417, 7.874, 19.719], [10.415, 7.771, 21.856], [8.671, 7.728, 23.817], [10.351, 6.4, 18.163], [6.922, 2.518, 21.842], [0.147, 3.702, 17.715], [8.673, 1.107, 22.327], [6.892, 2.662, 19.719], [5.176, 6.356, 22.338], [6.925, 3.766, 23.43], [8.667, 9.123, 19.921], [10.482, 9.284, 18.191], [8.716, 3.872, 19.632], [5.219, 0.018, 18.403], [3.424, 9.023, 23.434], [6.926, 5.243, 22.047], [1.675, 10.17, 23.856], [10.475, 2.774, 19.738], [5.173, 10.169, 23.857], [1.671, 7.728, 23.809], [8.676, 4.916, 23.863], [5.124, 5.397, 18.568], [3.451, 2.788, 19.776], [6.924, 9.022, 23.436], [5.156, 3.915, 20.034], [1.674, 6.357, 22.339], [6.925, 10.489, 22.042], [3.422, 7.767, 21.854], [6.972, 6.499, 18.354], [6.659, 4.699, 12.422], [8.336, 9.064, 14.102], [3.249, 9.622, 15.448], [1.83, 5.32, 16.209], [8.295, 2.185, 13.838], [6.652, 3.944, 18.062], [2.277, 2.65, 15.276], [3.931, 2.417, 16.412], [3.39, 6.426, 15.543], [10.299, 9.364, 15.589], [2.698, 4.621, 13.018], [0.315, 2.004, 16.43], [1.445, 3.087, 13.395], [1.64, 8.522, 15.26], [3.484, 1.429, 18.282], [5.468, 5.501, 16.472], [10.19, 2.431, 14.578], [6.52, 8.571, 14.93], [1.696, 9.091, 20.056], [5.164, 9.112, 19.864]]}, "structure_after_r2SCAN": {"cell_angstrom": [10.5, 10.5, 29.0], "elements": "O Si Si Si O O O Si O O O Si Si O Si O Si Si Si O Si O O Si O O O Si Si O O O O O Si O O Si O O Si O O O O Si O O Si O O O O Si O Si O O O Si Si O O Si O O O O O O O O O O O O O O O Hf O O O Hf O O O Hf O O Hf O Hf O O O O Hf O O O Hf O O Hf O O Hf Hf Hf O O O Hf O Hf O O O O O Hf Hf Hf Hf O O O Hf Hf O O Hf O O O Hf Hf Hf O Hf O O O O O Zr O Hg O O Zr Hg Hg O Zr Zr O O O O Hg O O", "tags": "00111100000110111001000110100110001110100111110011010100111110001101111012212111111212121221211121122221122121122121221212122111122212221121222111111111111111111111", "positions_angstrom": [[3.377, 3.662, 5.815], [4.443, 4.417, 6.798], [7.243, 6.732, 8.888], [6.634, 3.018, 11.567], [7.408, 7.071, 12.389], [1.432, 6.153, 11.463], [4.053, 10.207, 8.263], [3.452, 9.07, 7.26], [10.32, 10.194, 5.628], [0.429, 7.787, 6.911], [9.6, 4.135, 7.126], [3.508, 8.511, 12.119], [4.647, 10.086, 9.81], [0.727, 4.237, 5.171], [6.636, 3.344, 16.052], [4.439, 8.792, 10.796], [0.832, 7.642, 11.217], [1.226, 7.245, 8.26], [0.24, 4.218, 8.245], [5.402, 3.046, 10.507], [5.361, 7.169, 6.743], [0.87, 9.965, 8.083], [9.397, 2.346, 5.137], [8.479, 8.297, 12.496], [0.906, 1.102, 9.95], [4.699, 8.564, 6.356], [10.392, 3.407, 12.309], [9.644, 3.925, 5.539], [10.428, 0.563, 8.758], [1.945, 8.724, 11.684], [9.01, 0.015, 9.364], [4.219, 6.012, 6.676], [7.773, 5.666, 7.77], [6.551, 6.678, 5.751], [2.293, 1.511, 10.732], [8.113, 2.953, 10.845], [10.263, 3.707, 9.662], [0.819, 9.331, 6.583], [3.799, 9.32, 13.476], [2.749, 7.837, 8.098], [1.814, 3.294, 6.017], [8.058, 8.068, 9.361], [6.595, 1.81, 12.631], [5.806, 2.119, 15.405], [8.188, 3.779, 15.87], [2.919, 5.642, 11.897], [6.019, 4.172, 6.406], [0.948, 5.666, 8.356], [7.798, 9.601, 9.933], [6.294, 10.213, 9.667], [9.992, 1.498, 7.505], [9.996, 7.909, 12.105], [1.41, 1.772, 5.607], [4.066, 3.786, 9.912], [2.364, 9.515, 6.132], [7.235, 5.285, 6.261], [3.701, 6.927, 12.519], [2.708, 2.976, 10.205], [0.557, 7.814, 9.639], [9.492, 3.819, 11.063], [7.44, 5.682, 11.59], [4.112, 3.984, 8.323], [5.928, 7.349, 8.271], [10.37, 1.303, 5.923], [6.775, 5.855, 10.144], [2.017, 1.603, 12.318], [1.483, 3.366, 7.615], [7.982, 9.509, 11.556], [3.669, 0.657, 10.538], [9.003, 5.346, 11.336], [3.831, 5.211, 10.634], [8.346, 4.826, 5.144], [1.912, -0.411, 16.242], [3.58, 4.288, 21.698], [10.579, 9.537, 21.695], [8.809, 0.438, 19.817], [7.079, 6.816, 21.508], [5.359, 0.392, 19.814], [4.849, -0.45, 16.067], [3.526, 6.996, 19.372], [5.291, 5.69, 19.847], [1.882, 0.451, 19.888], [1.828, 2.976, 19.347], [10.58, 2.814, 23.084], [9.412, -0.341, 16.117], [8.828, 1.521, 23.455], [3.746, 2.956, 17.549], [1.83, 0.151, 21.978], [3.474, 8.379, 17.728], [5.329, 6.773, 23.463], [3.58, 2.813, 23.08], [7.127, 8.379, 17.692], [5.331, 0.15, 21.978], [10.667, 0.4, 18.104], [1.765, 5.645, 19.755], [7.08, 0.364, 17.914], [3.578, 1.562, 21.494], [8.813, -0.881, 18.116], [4.804, 7.254, 15.432], [1.834, 3.961, 23.514], [3.58, 9.535, 21.692], [8.83, 5.406, 21.995], [1.829, 1.52, 23.448], [8.882, 5.645, 19.819], [1.746, 4.361, 17.73], [8.83, 9.217, 23.512], [10.58, 4.29, 21.702], [7.125, 7.03, 19.366], [10.579, 8.07, 23.09], [1.833, 9.556, 18.321], [3.512, 5.543, 17.91], [5.33, 1.519, 23.45], [10.572, 1.566, 21.497], [8.797, 4.338, 17.846], [5.33, 3.96, 23.513], [10.565, 6.923, 19.377], [10.571, 6.817, 21.509], [8.827, 6.774, 23.47], [10.494, 5.482, 17.787], [7.078, 1.564, 21.495], [0.164, 2.837, 17.387], [8.829, 0.154, 21.98], [7.03, 1.73, 19.381], [5.332, 5.402, 21.991], [7.081, 2.813, 23.083], [8.82, 8.176, 19.59], [10.638, 8.369, 17.877], [8.82, 2.943, 19.302], [5.402, -0.905, 18.088], [3.58, 8.069, 23.087], [7.082, 4.289, 21.7], [1.831, 9.216, 23.509], [10.589, 1.872, 19.424], [5.329, 9.216, 23.51], [1.827, 6.774, 23.462], [8.832, 3.962, 23.516], [5.258, 4.453, 18.21], [3.577, 1.862, 19.441], [7.08, 8.068, 23.089], [5.292, 2.974, 19.678], [1.83, 5.403, 21.992], [7.081, 9.536, 21.695], [3.578, 6.814, 21.506], [7.132, 5.532, 18.006], [6.658, 4.487, 12.347], [8.368, 8.651, 14.084], [3.337, 8.678, 15.348], [1.856, 4.356, 15.714], [8.363, 1.767, 13.608], [6.776, 2.994, 17.699], [2.299, 1.825, 15.122], [4.016, 1.43, 16.097], [3.586, 5.455, 15.185], [10.433, 8.416, 15.223], [2.735, 4.452, 12.974], [0.429, 1.08, 16.12], [1.424, 2.977, 13.573], [1.76, 7.555, 14.993], [3.626, 0.482, 17.991], [5.588, 4.578, 16.125], [10.217, 1.848, 14.419], [6.609, 7.946, 14.881], [1.85, 8.149, 19.749], [5.317, 8.141, 19.498]]}, "run_times": ["melt and quench of 2 cells with the learned potential PET-MAD, 64 runs (164 atoms): 2,432 to 6,068 s each on 4 vCPUs (AMD EPYC, Intel Xeon).", "r²SCAN relaxation, 117 runs (164 atoms): 139 to 2,108 s each on 16 vCPUs (AMD EPYC, Intel Xeon).", "HSE06 single point, 2 runs (164 atoms): 415 to 482 s each on 16 vCPUs (AMD EPYC)."]}